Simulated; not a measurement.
{"formula": "CaAl2Te4", "space_group": "P4/nbm", "property": "point defect", "of": {"defect": "Mn on Al's site", "site": ["Al", "2c", 0.75, 0.25, 0]}, "method": {"name": "r²SCAN+rVV10 supercell at one k-point, searched from several starting structures in PBEsol, corrected for its size, and set against HSE06's band edges", "program": "VASP 6.6.1, with our DFT code for the band edges and the permittivity, and pydefect 0.10.1 for the correction", "known_error": "Twenty-nine levels of Ti to Cu, nearly all in tetrahedral semiconductors, were 0.2 eV from measured ones on average, but both in gaps of over 3.5 eV were 0.8 too high; formation energies were 0.5 eV off for Schottky and Frenkel pairs, nearly all in halides, and a like calculation of neutral oxygen vacancies was 0.8 eV off."}, "notes": ["Charges from +4 to −2 were calculated, in a supercell of 56 atoms whose images lie 13.2 Å apart. There, at one mean-value k-point, away from Γ, VASP relaxed 41 defect structures with PBEsol, and then, with r²SCAN+rVV10, the best at each charge that the defect held. A relaxation stops, often at its first step in the second functional, once it is predicted to gain under 4 meV more in the first or 8 meV in the second, and that gain is counted. One that runs out of steps may have up to 50 meV left. The size correction (after Kumagai and Oba) uses a static permittivity of 12.2 to 12.9 by axis. Of two sites it is on the one that is lowest at a charge of +4, by 0.07 eV in PBEsol. Its other charges were started only there, and on another site its levels may differ.", "Where Mn has a partly filled d or f shell, its levels are less sure, since r²SCAN misplaces such a shell.", "The remaining notes are on the crystal's structure and ground state.", "The gap in r²SCAN+rVV10 is typically 20 to 30% too narrow, by our tests.", "With spin–orbit coupling a gap in r²SCAN+rVV10 is usually too narrow, so it needn't be nearer the real one than the gap without."], "caution": "Some of these results are doubtful; see the notes after them.", "structure": {"origin_choice": 2, "cell": {"a": 8.08, "c": 6.703}, "sites": [["Ca", "2a", 0.25, 0.25, 0], ["Al", "2c", 0.75, 0.25, 0], ["Al", "2d", 0.75, 0.25, 0.5], ["Te", "8m", 0.0725, 0.9275, 0.2474]], "relaxed_in": "r²SCAN+rVV10", "starting_structure": "a calculated one, made by putting other elements into a structure from the Materials Project or the Crystallography Open Database and relaxing it with the learned potential PET-OMat"}, "values": {"host_band_gap_eV": 1.98, "stable_charges": [1, 0, -1], "transition_levels": [{"charges": "+1/0", "above_valence_band_eV": 0.18, "below_conduction_band_eV": 1.79}, {"charges": "0/-1", "above_valence_band_eV": 0.57, "below_conduction_band_eV": 1.4}], "formation_energy_with_fermi_level_at_valence_band_top_eV": {"+1": 0.79, "0": 0.97, "-1": 1.55}, "formation_energy_with_fermi_level_in_mid_gap_eV": 0.56, "growth_for_these_energies": {"favours_the_defect": "most", "chemical_potentials_from_elements_at_0_K_eV": {"Mn": -1.19, "Al": -1.27}, "in_equilibrium_with": ["the phases into which the crystal would decompose, in its place", "solid Al₂Te₃ from the Materials Project", "solid Al₂Te₅ from the Materials Project", "solid MnAl₂Te₄ (structure by analogy)"]}, "unpaired_electrons": {"+1": 3, "0": 4, "-1": 5}, "capture_of_a_carrier": {"charge_before": 0, "captures": "electron", "zero_phonon_line_eV": 1.4, "relaxation_energy_eV": 0.3, "mean_phonon_energy_meV": 18, "huang_rhys_factor": null, "classical_barrier_to_nonradiative_capture_eV": null, "emission_peak_if_radiative_eV": 1.11, "emission_width_at_300_K_eV": 0.3}}, "ground_state": {"method": "r²SCAN+rVV10", "program": "our DFT code", "energy_above_hull_meV_per_atom": 7, "magnetic_order": "none"}, "notes_on_the_results": {"notes": ["Aligned by the mean electrostatic potential, HSE06's valence-band top lies 0.25 eV below r²SCAN+rVV10's, and its conduction-band bottom 0.05 eV above r²SCAN+rVV10's, whose gap is 1.69 eV with the supercell's settings. These values leave out spin–orbit coupling, which narrows the ground state's gap by 0.12 eV. Unless it is said below, a deep level stays put while those edges move, so its depth changes by that edge's shift.", "At a charge of +1, with three unpaired electrons and 84% of the atoms' spin on one Mn, it has 4 Te at 2.60 Å, where Al had 4 Te at 2.62 Å. At a charge of 0, with four unpaired electrons and 93% of the atoms' spin on one Mn, it has 4 Te at 2.66 Å, where Al had 4 Te at 2.62 Å. At a charge of −1, with five unpaired electrons and 97% of the atoms' spin on one Mn, it has 4 Te at 2.72 Å and 2 Al at 3.29 Å, where Al had 4 Te at 2.62 Å and 2 Al at 3.35 Å.", "These energies put the crystal 7 meV per atom above its competing phases of other formulas, which is within the functional's error, so it is taken as level with them, which narrows the chemical potentials' range or fixes them.", "At a charge of 0 the defect can capture an electron from the conduction-band bottom, which frees 1.40 eV. The atoms then move, by 3.5 amu^½ Å in mass-weighted distance, and give 0.30 eV to phonons, so the emission peaks at 1.11 eV. Of that relaxation, 0.12 eV is the correction for the cell's size, mostly for the ions' polarisation beyond it. The motion and its forces are only those within the cell. By the forces that set off that motion, the phonons' mean energy is 18 meV. That makes the band 0.17 eV wide at half its height in the cold, and 0.30 eV at 300 K. The classical barrier to capture and the Huang–Rhys factor are too sensitive to the small forces that were left on the initial structure to be given. Any error in HSE06's gap passes into these energies. Stiff modes rule the phonons' mean energy, so a Huang–Rhys factor made from it would be a lower bound. This isn't the light of a transition within Mn's own d or f shells, which wasn't calculated. In our tests in GaN, this method's emission peaks were 0.15 to 0.9 eV too low.", "With the Fermi level at the valence-band top, the formation energy is 5.85 eV at a charge of −2. By these runs that charge is never stable, and in a larger cell the defect may not keep it.", "Elemental Mn is taken as antiferromagnetic, body-centred cubic δ-Mn. That came out below α-Mn, the real form at room temperature, in the collinear magnetic orders that we calculated. With the Fermi level less than 0.43 eV below the conduction-band bottom its energy is below zero, so it would form until it had pushed the Fermi level back.", "The level (+1/0) lies inside r²SCAN's own valence band, and would leave the gap if it moved with that edge to HSE06's. Only the nearest neighbours are listed, so longer bonds may be left out."]}, "run_times": {"this_property": ["Our DFT code, r²SCAN single point, 2 runs (14 atoms): 10 s (24 k-points) and 15 s (96 k-points) on 4 vCPUs (AMD EPYC).", "Our DFT code, r²SCAN single point with band energies (14 atoms, 24 k-points, bands at 53 k-points): 12 s on 16 vCPUs (AMD EPYC).", "Our DFT code, r²SCAN single point with band energies (14 atoms, 24 k-points, bands at 28 k-points): 20 s on 4 vCPUs (AMD EPYC).", "Our DFT code, HSE06 single point with band energies (14 atoms, 36 k-points, bands at 1 k-point): 53 s on 16 vCPUs (AMD EPYC).", "Our DFT code, r²SCAN single point with band energies (14 atoms, 54 k-points, bands at 4 k-points): 14 s on 4 vCPUs (Intel Xeon).", "Our DFT code, r²SCAN DFPT Γ-point phonons, permittivity and Born charges with their ground state (14 atoms, 36 k-points, further k-points of its own for the field's response): 1.8 min on 16 vCPUs (Intel Xeon).", "pydefect, finite-size charge corrections, 44 runs: 2 to 4 s each on 4 vCPUs, summing to 98 s.", "Its runs, timed or not, include those on the perfect crystal, and any on an element, but not those behind its hull of competing phases."]}}